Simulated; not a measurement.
{"material": "amorphous B₀.₆Ti₀.₄O₁.₄₆N₀.₁₆ on InP", "family": "amorphous insulators on silicon, germanium and other cubic channels", "design": {"channel": "InP", "host": "B", "guest": "Ti", "share": 0.4, "nitrogen": 0.1}, "what": "one periodic stack of amorphous B₀.₆Ti₀.₄O₁.₄₆N₀.₁₆ and InP(001), with two interfaces", "formula": "In48Ti26B39N11O106P40", "method": "A stack is periodic, with two abrupt interfaces on InP(001), and has no native oxide, interlayer, hydrogen or fixed charge. Both of the channel's faces end in In. The insulator has just enough extra anions to take the electrons of the faces' cut bonds. The insulator was melted and quenched between the faces by the learned potential PET-MAD, with every mass set to 25 u, under restraints that keep the channel whole, its back bonds free of anions, the anions apart and the film unpolarised. Then r²SCAN relaxed it for up to about eight steps at one k-point, with the channel's inner planes held, and lined up the two sides by the potentials at their atoms. The insulator's edges are medians over 6 cells of the glass alone, which PET-MAD quenched and r²SCAN relaxed. They are from PBE0 with 1/ε∞ of exact exchange, in one snapshot of PET-MAD's zero-point and 300 K vibrations. The channel's edges are HSE06's at r²SCAN's lattice, with the valence edge raised as spin–orbit coupling raises r²SCAN's. The code is our DFT code, but for the channel's lattice and spin–orbit shift and the glass's ε∞, which are VASP's.", "check_against_measurements": {"summary": "This method failed its check, against internal photoemission from one group on 12 channels and photoemission from seven groups on silicon. Between channels, a change in the insulator's conduction edge over the channel's valence edge was 0.68 eV off (root mean square), where 0.5 was allowed and predicting no change gives 0.70. A change of insulator was 0.69 eV off for electrons, against 0.64, and 0.87 for holes, against 0.92. Without silica, both were about twice as far off as predicting no change. Against internal photoemission, the conduction edges of insulators other than silica lay 0.5 eV too low on silicon, on average, and 0.5 eV too high on germanium. Barriers for holes were 0.7 eV too high on average, and Al₂O₃'s and HfO₂'s on silicon 0.9 to 2.3 eV too high. Nine of the alloy channels weren't compared, SiGe among them. The channel's gap, which the barrier for electrons subtracts, is unchecked, as are the density, the permittivity and the bonds.", "properties": {}}, "caveats": ["The potential feels no long-range field, and it sets where the ions near the interface end up, and so the interface's dipole. Melting eight pairs again in r²SCAN moved their mean barriers by up to 0.7 eV, and the standard errors leave that out.", "A stack has a gap if r²SCAN gives it over 0.3 eV at its one k-point. The others are averaged in, and the mean is unsound if they are the majority.", "By our own rule, a cell is partly crystallised if its cations' strongest Bragg peak is over half a perfect crystal's. Glassy ones have 0.15 to 0.4 of it, and some lie between.", "The hybrid's gaps of these glasses can miss those of real films by about 2 eV either way. Silica's is 9.9 eV against a measured 8.9 (Afanas'ev and Stesmans, 2000)."], "this_stack": {"electron_barrier_ev": 1.526, "hole_barrier_ev": 2.643, "r2scan_gap_at_one_k_point_ev": 1.778}, "mean_of_all_stacks": {"electron_barrier_ev": 1.937, "hole_barrier_ev": 2.234, "percent_with_a_gap": 90.0}, "partly_crystallised": false, "strongest_bragg_peak_of_the_cations": 0.127, "mean_atom_of_the_channel_faces": {"bonds_to_insulator_anions": 2.625, "bonds_to_insulator_cations": 0.25, "bonds_along_the_face": 0.0, "share_with_under_four_bonds": 0.0}, "largest_force_left_ev_angstrom": 0.129, "quench_ps": 13.8, "structure_from_learned_potential": {"lattice_angstrom": [[11.81, 0.0, 0.0], [0.0, 11.81, 0.0], [0.0, 0.0, 34.491]], "sites_fractional": [["In", 0.986, 0.0116, 0.4337], ["In", 0.2573, 0.2485, 0.422], ["In", 0.9992, 0.4883, 0.4345], ["In", 0.2692, 0.774, 0.437], ["In", 0.5245, 0.003, 0.4284], ["In", 0.7589, 0.2726, 0.4208], ["In", 0.4956, 0.4953, 0.429], ["In", 0.7727, 0.7635, 0.4267], ["P", 0.1262, 0.3811, 0.3859], ["P", 0.3857, 0.1166, 0.3857], ["P", 0.1238, 0.882, 0.392], ["P", 0.3737, 0.635, 0.3908], ["P", 0.6178, 0.3814, 0.3808], ["P", 0.8772, 0.1299, 0.3838], ["P", 0.6362, 0.8754, 0.3839], ["P", 0.8837, 0.6234, 0.3877], ["In", 0.0048, 0.2546, 0.3423], ["In", 0.2472, 0.9977, 0.3443], ["In", 0.0055, 0.7552, 0.345], ["In", 0.2533, 0.5063, 0.3442], ["In", 0.4995, 0.248, 0.3415], ["In", 0.7547, 0.0043, 0.3413], ["In", 0.5007, 0.7506, 0.3439], ["In", 0.7526, 0.5062, 0.3428], ["P", 0.125, 0.125, 0.2996], ["P", 0.375, 0.375, 0.2996], ["P", 0.125, 0.625, 0.2996], ["P", 0.375, 0.875, 0.2996], ["P", 0.625, 0.125, 0.2996], ["P", 0.875, 0.375, 0.2996], ["P", 0.625, 0.625, 0.2996], ["P", 0.875, 0.875, 0.2996], ["In", 0.0, 0.0, 0.2568], ["In", 0.25, 0.25, 0.2568], ["In", 0.0, 0.5, 0.2568], ["In", 0.25, 0.75, 0.2568], ["In", 0.5, 0.0, 0.2568], ["In", 0.75, 0.25, 0.2568], ["In", 0.5, 0.5, 0.2568], ["In", 0.75, 0.75, 0.2568], ["P", 0.125, 0.375, 0.214], ["P", 0.375, 0.125, 0.214], ["P", 0.125, 0.875, 0.214], ["P", 0.375, 0.625, 0.214], ["P", 0.625, 0.375, 0.214], ["P", 0.875, 0.125, 0.214], ["P", 0.625, 0.875, 0.214], ["P", 0.875, 0.625, 0.214], ["In", 0.0, 0.25, 0.1712], ["In", 0.25, 0.0, 0.1712], ["In", 0.0, 0.75, 0.1712], ["In", 0.25, 0.5, 0.1712], ["In", 0.5, 0.25, 0.1712], ["In", 0.75, 0.0, 0.1712], ["In", 0.5, 0.75, 0.1712], ["In", 0.75, 0.5, 0.1712], ["P", 0.125, 0.125, 0.1284], ["P", 0.375, 0.375, 0.1284], ["P", 0.125, 0.625, 0.1284], ["P", 0.375, 0.875, 0.1284], ["P", 0.625, 0.125, 0.1284], ["P", 0.875, 0.375, 0.1284], ["P", 0.625, 0.625, 0.1284], ["P", 0.875, 0.875, 0.1284], ["In", 0.999, 0.0004, 0.0853], ["In", 0.2539, 0.2463, 0.0868], ["In", 0.0103, 0.4891, 0.0879], ["In", 0.2516, 0.7483, 0.0852], ["In", 0.5029, 0.9951, 0.0871], ["In", 0.7605, 0.2399, 0.0841], ["In", 0.5037, 0.4979, 0.0859], ["In", 0.7602, 0.7391, 0.0849], ["P", 0.134, 0.3697, 0.0433], ["P", 0.3648, 0.1094, 0.0448], ["P", 0.1163, 0.868, 0.044], ["P", 0.3808, 0.6223, 0.0426], ["P", 0.6319, 0.3718, 0.0436], ["P", 0.8876, 0.1195, 0.037], ["P", 0.6308, 0.8692, 0.0469], ["P", 0.8913, 0.6073, 0.0442], ["In", 0.0266, 0.2492, 0.9936], ["In", 0.2403, 0.9791, 0.9997], ["In", 0.0029, 0.7366, 0.9984], ["In", 0.2282, 0.5239, 0.0025], ["In", 0.5129, 0.2213, 0.0129], ["In", 0.7537, 0.9835, 0.0005], ["In", 0.4939, 0.7664, 0.0037], ["In", 0.7856, 0.468, 0.0022], ["Ti", 0.4795, 0.0583, 0.7655], ["N", 0.3792, 0.7503, 0.7085], ["B", 0.0961, 0.6907, 0.4896], ["Ti", 0.9333, 0.58, 0.5468], ["O", 0.8811, 0.3392, 0.9764], ["O", 0.467, 0.9825, 0.6549], ["Ti", 0.447, 0.4039, 0.9336], ["O", 0.5146, 0.0668, 0.7143], ["Ti", 0.4573, 0.8566, 0.5073], ["B", 0.8315, 0.3187, 0.9386], ["B", 0.8331, 0.5586, 0.7475], ["O", 0.4515, 0.3676, 0.6491], ["O", 0.2112, 0.7363, 0.6681], ["O", 0.8536, 0.9039, 0.4581], ["O", 0.5935, 0.9787, 0.487], ["N", 0.2961, 0.9731, 0.6082], ["O", 0.0609, 0.1725, 0.7585], ["Ti", 0.6482, 0.1454, 0.5], ["Ti", 0.5072, 0.5741, 0.5349], ["O", 0.1555, 0.2242, 0.6643], ["O", 0.7151, 0.9694, 0.6127], ["O", 0.0705, 0.3021, 0.4891], ["B", 0.2384, 0.1921, 0.6897], ["B", 0.7435, 0.7577, 0.7586], ["Ti", 0.1878, 0.7358, 0.9307], ["B", 0.9023, 0.7764, 0.7395], ["Ti", 0.3609, 0.454, 0.6179], ["Ti", 0.9009, 0.3129, 0.6199], ["O", 0.0217, 0.7337, 0.9349], ["O", 0.3465, 0.2317, 0.6878], ["O", 0.7047, 0.9221, 0.9449], ["B", 0.1102, 0.0913, 0.7359], ["Ti", 0.7555, 0.4641, 0.489], ["O", 0.3271, 0.3154, 0.5108], ["O", 0.7174, 0.6008, 0.9692], ["O", 0.6245, 0.1076, 0.9843], ["O", 0.3605, 0.1387, 0.7847], ["O", 0.5612, 0.2439, 0.5317], ["O", 0.4405, 0.7096, 0.513], ["O", 0.0578, 0.9876, 0.7353], ["B", 0.4359, 0.2634, 0.6639], ["B", 0.4995, 0.0783, 0.6761], ["O", 0.3166, 0.9123, 0.5232], ["O", 0.6904, 0.5061, 0.8788], ["O", 0.2222, 0.622, 0.8178], ["O", 0.156, 0.7777, 0.8745], ["B", 0.4829, 0.7229, 0.9153], ["O", 0.2318, 0.8901, 0.943], ["O", 0.8347, 0.4234, 0.9165], ["O", 0.2843, 0.9942, 0.8652], ["B", 0.2042, 0.8684, 0.5167], ["O", 0.9839, 0.6374, 0.8749], ["O", 0.1494, 0.1145, 0.9727], ["O", 0.9604, 0.1431, 0.4793], ["Ti", 0.1345, 0.6041, 0.8623], ["O", 0.3052, 0.4263, 0.9532], ["O", 0.1151, 0.4312, 0.8678], ["O", 0.3265, 0.155, 0.5498], ["O", 0.795, 0.3983, 0.5982], ["O", 0.1313, 0.9307, 0.5381], ["B", 0.383, 0.9766, 0.6303], ["B", 0.2633, 0.6537, 0.6459], ["O", 0.6946, 0.5316, 0.6345], ["O", 0.5876, 0.1462, 0.7882], ["O", 0.372, 0.365, 0.4469], ["O", 0.9329, 0.9198, 0.6448], ["O", 0.9507, 0.2456, 0.5629], ["O", 0.5139, 0.1788, 0.657], ["O", 0.3849, 0.7844, 0.9203], ["B", 0.0898, 0.6121, 0.6088], ["B", 0.6092, 0.5994, 0.9562], ["O", 0.435, 0.4864, 0.494], ["B", 0.1573, 0.3128, 0.6387], ["Ti", 0.9479, 0.7738, 0.663], ["O", 0.7067, 0.2933, 0.9447], ["O", 0.6338, 0.7433, 0.7625], ["Ti", 0.2373, 0.0328, 0.5627], ["O", 0.8799, 0.2203, 0.9187], ["Ti", 0.9137, 0.2905, 0.5083], ["O", 0.4426, 0.5421, 0.5783], ["B", 0.7692, 0.4209, 0.8841], ["O", 0.395, 0.8938, 0.9819], ["O", 0.071, 0.3036, 0.6099], ["O", 0.8429, 0.8129, 0.988], ["N", 0.182, 0.7787, 0.4898], ["N", 0.7435, 0.2916, 0.5078], ["O", 0.1407, 0.1417, 0.4505], ["O", 0.6524, 0.3342, 0.782], ["Ti", 0.745, 0.7796, 0.9477], ["O", 0.2102, 0.1125, 0.7168], ["O", 0.341, 0.3392, 0.5798], ["Ti", 0.1256, 0.3124, 0.8322], ["B", 0.2852, 0.7085, 0.8033], ["Ti", 0.4767, 0.7651, 0.7543], ["O", 0.6697, 0.1264, 0.8901], ["N", 0.5668, 0.7128, 0.9471], ["B", 0.9461, 0.701, 0.905], ["B", 0.376, 0.3885, 0.4864], ["N", 0.8385, 0.6801, 0.7545], ["O", 0.2721, 0.2893, 0.8196], ["B", 0.7076, 0.6866, 0.51], ["O", 0.6509, 0.5185, 0.4574], ["B", 0.335, 0.2709, 0.5482], ["O", 0.4635, 0.4252, 0.8826], ["B", 0.0639, 0.1968, 0.4732], ["B", 0.9309, 0.4091, 0.7042], ["O", 0.6306, 0.4436, 0.5327], ["B", 0.6643, 0.4498, 0.7853], ["O", 0.2236, 0.4025, 0.6411], ["Ti", 0.8207, 0.024, 0.6431], ["N", 0.2134, 0.5902, 0.9074], ["B", 0.0534, 0.2201, 0.5799], ["O", 0.502, 0.6647, 0.8816], ["B", 0.0276, 0.2841, 0.7571], ["O", 0.0182, 0.6814, 0.5192], ["Ti", 0.1602, 0.4381, 0.9244], ["Ti", 0.659, 0.8494, 0.5802], ["O", 0.0196, 0.68, 0.6308], ["O", 0.2447, 0.8183, 0.8033], ["O", 0.203, 0.8587, 0.7211], ["Ti", 0.7502, 0.9224, 0.4994], ["B", 0.0054, 0.0824, 0.841], ["O", 0.7756, 0.0232, 0.6986], ["O", 0.9207, 0.3933, 0.665], ["O", 0.857, 0.1715, 0.6336], ["O", 0.0485, 0.3519, 0.7883], ["B", 0.4312, 0.6636, 0.6834], ["Ti", 0.5544, 0.5332, 0.8585], ["O", 0.637, 0.6728, 0.5412], ["B", 0.09, 0.8802, 0.7242], ["B", 0.359, 0.8917, 0.9415], ["B", 0.7918, 0.9498, 0.7244], ["O", 0.5407, 0.8958, 0.5544], ["O", 0.89, 0.0897, 0.8442], ["O", 0.0453, 0.5424, 0.582], ["Ti", 0.1843, 0.8973, 0.8436], ["Ti", 0.6643, 0.6659, 0.6564], ["O", 0.4171, 0.8748, 0.454], ["O", 0.0672, 0.1805, 0.8475], ["O", 0.7701, 0.065, 0.5168], ["O", 0.6134, 0.7561, 0.6199], ["B", 0.5692, 0.2608, 0.7924], ["O", 0.3941, 0.9965, 0.923], ["O", 0.8034, 0.7297, 0.6707], ["O", 0.5424, 0.5043, 0.9562], ["O", 0.4662, 0.3003, 0.8054], ["N", 0.8091, 0.8647, 0.7489], ["O", 0.9139, 0.4432, 0.5247], ["O", 0.4695, 0.9076, 0.7731], ["O", 0.2525, 0.1382, 0.9115], ["O", 0.0821, 0.4854, 0.9629], ["O", 0.9723, 0.3196, 0.7248], ["Ti", 0.6176, 0.1761, 0.9368], ["N", 0.0016, 0.7943, 0.7172], ["B", 0.3099, 0.0408, 0.9003], ["O", 0.7775, 0.8497, 0.5444], ["O", 0.3924, 0.6879, 0.7888], ["O", 0.7529, 0.4942, 0.7649], ["B", 0.3652, 0.2415, 0.8036], ["O", 0.2055, 0.6135, 0.6138], ["O", 0.1261, 0.2761, 0.9368], ["B", 0.6401, 0.3288, 0.528], ["O", 0.5924, 0.5137, 0.8075], ["O", 0.5473, 0.6502, 0.6921], ["O", 0.8209, 0.5966, 0.5853], ["O", 0.7746, 0.331, 0.8586], ["B", 0.77, 0.512, 0.6051], ["O", 0.8003, 0.6158, 0.5055], ["O", 0.8362, 0.7352, 0.9078], ["O", 0.9042, 0.5124, 0.7203], ["O", 0.1189, 0.1318, 0.5757], ["Ti", 0.8061, 0.1848, 0.8747], ["B", 0.1791, 0.1729, 0.9394], ["O", 0.481, 0.2576, 0.9491], ["O", 0.057, 0.9816, 0.8336], ["O", 0.6838, 0.7648, 0.4809], ["O", 0.6341, 0.161, 0.4476], ["N", 0.864, 0.3832, 0.4556], ["O", 0.1835, 0.6879, 0.9822], ["B", 0.2645, 0.7811, 0.7], ["O", 0.0976, 0.6158, 0.4587], ["N", 0.3698, 0.6038, 0.6541]]}, "structure_after_r2scan": {"lattice_angstrom": [[11.81, 0.0, 0.0], [0.0, 11.81, 0.0], [0.0, 0.0, 34.491]], "sites_fractional": [["In", 0.9972, 0.0026, 0.4466], ["In", 0.2488, 0.2511, 0.4192], ["In", 0.9956, 0.4733, 0.4367], ["In", 0.2588, 0.7617, 0.432], ["In", 0.5117, 0.9991, 0.4256], ["In", 0.7504, 0.2661, 0.4157], ["In", 0.4887, 0.4942, 0.4245], ["In", 0.7631, 0.7625, 0.4285], ["P", 0.1177, 0.3804, 0.3833], ["P", 0.3771, 0.1172, 0.3845], ["P", 0.1173, 0.8842, 0.3922], ["P", 0.3699, 0.6326, 0.3871], ["P", 0.6136, 0.3823, 0.3778], ["P", 0.8825, 0.1194, 0.3877], ["P", 0.6332, 0.8755, 0.3835], ["P", 0.8812, 0.6234, 0.39], ["In", 0.9977, 0.2464, 0.3425], ["In", 0.242, 0.9945, 0.344], ["In", 0.001, 0.7534, 0.346], ["In", 0.2493, 0.5028, 0.3428], ["In", 0.4958, 0.2449, 0.3407], ["In", 0.7569, 0.0052, 0.3423], ["In", 0.5008, 0.7508, 0.3429], ["In", 0.7547, 0.5091, 0.3431], ["P", 0.125, 0.125, 0.2996], ["P", 0.375, 0.375, 0.2996], ["P", 0.125, 0.625, 0.2996], ["P", 0.375, 0.875, 0.2996], ["P", 0.625, 0.125, 0.2996], ["P", 0.875, 0.375, 0.2996], ["P", 0.625, 0.625, 0.2996], ["P", 0.875, 0.875, 0.2996], ["In", 0.0, 0.0, 0.2568], ["In", 0.25, 0.25, 0.2568], ["In", 0.0, 0.5, 0.2568], ["In", 0.25, 0.75, 0.2568], ["In", 0.5, 0.0, 0.2568], ["In", 0.75, 0.25, 0.2568], ["In", 0.5, 0.5, 0.2568], ["In", 0.75, 0.75, 0.2568], ["P", 0.125, 0.375, 0.214], ["P", 0.375, 0.125, 0.214], ["P", 0.125, 0.875, 0.214], ["P", 0.375, 0.625, 0.214], ["P", 0.625, 0.375, 0.214], ["P", 0.875, 0.125, 0.214], ["P", 0.625, 0.875, 0.214], ["P", 0.875, 0.625, 0.214], ["In", 0.0, 0.25, 0.1712], ["In", 0.25, 0.0, 0.1712], ["In", 0.0, 0.75, 0.1712], ["In", 0.25, 0.5, 0.1712], ["In", 0.5, 0.25, 0.1712], ["In", 0.75, 0.0, 0.1712], ["In", 0.5, 0.75, 0.1712], ["In", 0.75, 0.5, 0.1712], ["P", 0.125, 0.125, 0.1284], ["P", 0.375, 0.375, 0.1284], ["P", 0.125, 0.625, 0.1284], ["P", 0.375, 0.875, 0.1284], ["P", 0.625, 0.125, 0.1284], ["P", 0.875, 0.375, 0.1284], ["P", 0.625, 0.625, 0.1284], ["P", 0.875, 0.875, 0.1284], ["In", 0.9983, 0.0015, 0.0847], ["In", 0.2522, 0.2484, 0.0862], ["In", 0.0088, 0.4906, 0.0868], ["In", 0.251, 0.749, 0.0846], ["In", 0.5011, 0.9968, 0.0867], ["In", 0.7593, 0.2419, 0.0839], ["In", 0.501, 0.5007, 0.0857], ["In", 0.7588, 0.741, 0.0846], ["P", 0.134, 0.3728, 0.0415], ["P", 0.3631, 0.1108, 0.0437], ["P", 0.116, 0.8696, 0.0428], ["P", 0.3803, 0.6257, 0.0407], ["P", 0.6307, 0.375, 0.0437], ["P", 0.8875, 0.1237, 0.0361], ["P", 0.6303, 0.8729, 0.0457], ["P", 0.8901, 0.6114, 0.0429], ["In", 0.024, 0.2538, 0.9921], ["In", 0.2385, 0.983, 0.9979], ["In", 0.0014, 0.7406, 0.9966], ["In", 0.2252, 0.5289, 0.0002], ["In", 0.5115, 0.2253, 0.0128], ["In", 0.7525, 0.9891, 0.9997], ["In", 0.4923, 0.7727, 0.0019], ["In", 0.7802, 0.4727, 0.0015], ["Ti", 0.4437, 0.0541, 0.7504], ["N", 0.3513, 0.7503, 0.7039], ["B", 0.0828, 0.6849, 0.4847], ["Ti", 0.91, 0.5865, 0.5423], ["O", 0.8791, 0.3462, 0.9754], ["O", 0.3589, 0.9806, 0.6415], ["Ti", 0.4452, 0.4108, 0.9324], ["O", 0.4457, 0.0547, 0.6974], ["Ti", 0.4277, 0.8616, 0.504], ["B", 0.8301, 0.3289, 0.9375], ["B", 0.8155, 0.5522, 0.742], ["O", 0.4118, 0.3737, 0.6468], ["O", 0.1946, 0.75, 0.6589], ["O", 0.8407, 0.9075, 0.4606], ["O", 0.5682, 0.9923, 0.4861], ["N", 0.2002, 0.9862, 0.5895], ["O", 0.0163, 0.1662, 0.7588], ["Ti", 0.621, 0.1549, 0.4951], ["Ti", 0.481, 0.5815, 0.5318], ["O", 0.1266, 0.219, 0.6571], ["O", 0.6746, 0.9623, 0.611], ["O", 0.0423, 0.3323, 0.4807], ["B", 0.1979, 0.2026, 0.6879], ["B", 0.7249, 0.749, 0.7535], ["Ti", 0.1847, 0.7418, 0.9277], ["B", 0.8798, 0.7726, 0.7326], ["Ti", 0.3262, 0.4595, 0.6137], ["Ti", 0.8669, 0.3059, 0.614], ["O", 0.019, 0.7407, 0.9328], ["O", 0.3009, 0.2553, 0.6897], ["O", 0.7027, 0.9289, 0.9438], ["B", 0.0699, 0.0921, 0.7344], ["Ti", 0.7344, 0.4788, 0.4851], ["O", 0.2986, 0.3287, 0.5057], ["O", 0.7131, 0.6073, 0.9688], ["O", 0.6296, 0.1198, 0.9832], ["O", 0.3333, 0.1284, 0.7773], ["O", 0.53, 0.2622, 0.5232], ["O", 0.4109, 0.716, 0.5107], ["O", 0.0261, 0.9852, 0.7314], ["B", 0.3777, 0.2712, 0.6594], ["B", 0.4096, 0.0714, 0.6611], ["O", 0.2807, 0.9242, 0.5149], ["O", 0.6959, 0.5157, 0.8771], ["O", 0.2048, 0.634, 0.813], ["O", 0.1511, 0.786, 0.8721], ["B", 0.48, 0.7273, 0.9133], ["O", 0.2286, 0.895, 0.9412], ["O", 0.8413, 0.4312, 0.9144], ["O", 0.2779, 0.0013, 0.8635], ["B", 0.1751, 0.8836, 0.5002], ["O", 0.9781, 0.6449, 0.873], ["O", 0.1477, 0.1195, 0.9708], ["O", 0.9456, 0.1628, 0.4778], ["Ti", 0.126, 0.6092, 0.8588], ["O", 0.3016, 0.4346, 0.9496], ["O", 0.1089, 0.4372, 0.8639], ["O", 0.3123, 0.1633, 0.5426], ["O", 0.7644, 0.3999, 0.5945], ["O", 0.0963, 0.9695, 0.5026], ["B", 0.2813, 0.9848, 0.6146], ["B", 0.2432, 0.6604, 0.6394], ["O", 0.6682, 0.5348, 0.6309], ["O", 0.5569, 0.147, 0.7666], ["O", 0.3663, 0.3667, 0.4433], ["O", 0.9023, 0.9223, 0.6377], ["O", 0.9106, 0.2588, 0.5573], ["O", 0.4177, 0.173, 0.6426], ["O", 0.3815, 0.7888, 0.9177], ["B", 0.0694, 0.615, 0.6025], ["B", 0.6056, 0.6068, 0.9553], ["O", 0.4146, 0.4954, 0.49], ["B", 0.1258, 0.3078, 0.6315], ["Ti", 0.9217, 0.777, 0.6553], ["O", 0.7035, 0.3129, 0.9433], ["O", 0.6157, 0.7325, 0.7578], ["Ti", 0.2, 0.0592, 0.5424], ["O", 0.8732, 0.2259, 0.9182], ["Ti", 0.8772, 0.2976, 0.501], ["O", 0.4145, 0.5465, 0.574], ["B", 0.7753, 0.4305, 0.8821], ["O", 0.3929, 0.8984, 0.9795], ["O", 0.0406, 0.2939, 0.6028], ["O", 0.8418, 0.8184, 0.9866], ["N", 0.1638, 0.7761, 0.4832], ["N", 0.7151, 0.3072, 0.5036], ["O", 0.1302, 0.1611, 0.4525], ["O", 0.6312, 0.3305, 0.7748], ["Ti", 0.7427, 0.787, 0.9468], ["O", 0.1656, 0.1265, 0.7152], ["O", 0.316, 0.3455, 0.5746], ["Ti", 0.1094, 0.3182, 0.828], ["B", 0.2725, 0.7177, 0.7991], ["Ti", 0.4606, 0.7588, 0.7468], ["O", 0.6639, 0.1418, 0.8892], ["N", 0.563, 0.7189, 0.9452], ["B", 0.9422, 0.7096, 0.9034], ["B", 0.3583, 0.3969, 0.482], ["N", 0.8212, 0.6738, 0.7479], ["O", 0.2493, 0.2852, 0.8105], ["B", 0.6824, 0.7021, 0.509], ["O", 0.636, 0.5425, 0.4531], ["B", 0.3136, 0.2813, 0.5424], ["O", 0.4705, 0.4254, 0.8813], ["B", 0.0471, 0.2215, 0.4703], ["B", 0.9108, 0.4012, 0.6984], ["O", 0.6062, 0.4599, 0.528], ["B", 0.6505, 0.4439, 0.7819], ["O", 0.1871, 0.4012, 0.6336], ["Ti", 0.7838, 0.0193, 0.6386], ["N", 0.208, 0.5962, 0.9034], ["B", 0.0204, 0.2367, 0.5675], ["O", 0.4993, 0.6669, 0.8798], ["B", 0.998, 0.2812, 0.7551], ["O", 0.9978, 0.6811, 0.5122], ["Ti", 0.1548, 0.4448, 0.9217], ["Ti", 0.6208, 0.8437, 0.5762], ["O", 0.0007, 0.6872, 0.6231], ["O", 0.2383, 0.8296, 0.8001], ["O", 0.1762, 0.865, 0.7137], ["Ti", 0.7286, 0.9348, 0.4979], ["B", 0.9951, 0.0882, 0.8398], ["O", 0.7431, 0.0157, 0.6943], ["O", 0.8996, 0.3802, 0.6595], ["O", 0.8145, 0.1669, 0.6268], ["O", 0.023, 0.3513, 0.7853], ["B", 0.4043, 0.6649, 0.6793], ["Ti", 0.5574, 0.5355, 0.8578], ["O", 0.6106, 0.6891, 0.5403], ["B", 0.0624, 0.8818, 0.7175], ["B", 0.3555, 0.8962, 0.9392], ["B", 0.7642, 0.9435, 0.7201], ["O", 0.503, 0.8994, 0.5526], ["O", 0.8801, 0.0913, 0.8439], ["O", 0.0242, 0.5441, 0.5762], ["Ti", 0.1784, 0.9056, 0.8412], ["Ti", 0.6368, 0.667, 0.6537], ["O", 0.4021, 0.872, 0.4506], ["O", 0.0523, 0.1899, 0.8466], ["O", 0.7482, 0.0814, 0.512], ["O", 0.5781, 0.7524, 0.6176], ["B", 0.543, 0.2574, 0.7789], ["O", 0.39, 0.001, 0.9206], ["O", 0.7777, 0.7325, 0.6647], ["O", 0.5376, 0.512, 0.9555], ["O", 0.4413, 0.2934, 0.7939], ["N", 0.7879, 0.8581, 0.7441], ["O", 0.8847, 0.4549, 0.5191], ["O", 0.4609, 0.9065, 0.7612], ["O", 0.2506, 0.1456, 0.9097], ["O", 0.0776, 0.4918, 0.96], ["O", 0.9572, 0.3162, 0.7202], ["Ti", 0.618, 0.1912, 0.9365], ["N", 0.9768, 0.7944, 0.709], ["B", 0.3063, 0.0472, 0.8985], ["O", 0.7466, 0.8641, 0.5436], ["O", 0.3779, 0.692, 0.784], ["O", 0.7401, 0.4884, 0.7621], ["B", 0.3407, 0.2342, 0.7939], ["O", 0.1856, 0.6136, 0.608], ["O", 0.1236, 0.2824, 0.9354], ["B", 0.6109, 0.3447, 0.5218], ["O", 0.5845, 0.5058, 0.8067], ["O", 0.5195, 0.6531, 0.6905], ["O", 0.7984, 0.598, 0.5824], ["O", 0.7793, 0.341, 0.8563], ["B", 0.7445, 0.5142, 0.6016], ["O", 0.7746, 0.6323, 0.5041], ["O", 0.8328, 0.7449, 0.9064], ["O", 0.8807, 0.5046, 0.7133], ["O", 0.0904, 0.1699, 0.5487], ["Ti", 0.8022, 0.1942, 0.8735], ["B", 0.1774, 0.1794, 0.9378], ["O", 0.4791, 0.2661, 0.9495], ["O", 0.0516, 0.991, 0.8315], ["O", 0.6581, 0.7793, 0.4798], ["O", 0.6186, 0.166, 0.4432], ["N", 0.837, 0.3893, 0.4516], ["O", 0.1808, 0.6914, 0.979], ["B", 0.2411, 0.7884, 0.6932], ["O", 0.0967, 0.6025, 0.4568], ["N", 0.3458, 0.6058, 0.6493]]}, "definitions": "The barrier for holes is the channel's valence edge less the insulator's, and that for electrons is the insulator's conduction edge less the channel's. By our own rule, the glass's valence edge passes over one filled level for every 20 anions, which in oxides usually puts it 0.2 to 0.7 eV under the highest, and with nitrogen can put it further. Its conduction edge passes over up to as many empty levels that are spread over fewer than ten atoms.", "run_times": ["r²SCAN and HSE06 on the channel's crystal in our DFT code (8 atoms): 28 s on 16 vCPUs (AMD EPYC).", "melt, quench and vibrations of the glass with PET-MAD, 6 runs (118 atoms): 1,337 to 2,561 s each on 4 vCPUs (AMD EPYC, Intel Xeon).", "r²SCAN relaxation of the glass in our DFT code, 6 runs (118 atoms): 423 to 1,026 s each on 16 vCPUs (AMD EPYC, Intel Xeon).", "levels of the glass in our DFT code, once with HSE06 and twice with dielectric-dependent PBE0, 6 runs (118 atoms): 294 to 524 s each on 16 vCPUs (AMD EPYC, Intel Xeon).", "melt and quench of the insulator on the channel with PET-MAD, 10 runs (270 atoms): 681 to 2,494 s each on 16 vCPUs (AMD EPYC, Intel Xeon).", "r²SCAN relaxation of the stack in our DFT code, 10 runs (270 atoms): 243 to 855 s each on 16 vCPUs (AMD EPYC, Intel Xeon)."]}